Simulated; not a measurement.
{"formula": "K2CaThF8", "space_group": "I-4m2", "property": "band gap", "method": {"name": "HSE06, without phonons or spin–orbit coupling, but for the values that name the coupling", "program": "dft"}, "notes": ["The change that spin–orbit coupling makes to the gap is from HSE06 made self-consistent with it."], "structure": {"cell": {"a": 5.875, "c": 11.13}, "sites": [["K", "2a", 0, 0, 0], ["K", "2c", 0, 0.5, 0.25], ["Ca", "2b", 0, 0, 0.5], ["Th", "2d", 0, 0.5, 0.75], ["F", "16j", 0.214, 0.2562, 0.6272]], "relaxed_in": "r²SCAN", "starting_structure": "a calculated one from the Alexandria database"}, "values": {"band_gap_eV": 9.09, "gap_type": "direct", "valence_top_at": "Γ", "conduction_bottom_at": "Γ", "least_direct_gap_eV": 9.09, "band_gap_with_spin_orbit_eV": 9.08, "gap_type_with_spin_orbit": "indirect, but nearly direct", "least_direct_gap_with_spin_orbit_eV": 9.09}, "ground_state": {"method": "r²SCAN", "program": "dft", "energy_above_hull_meV_per_atom": 35, "band_gap_eV": 7.55, "band_gap_with_spin_orbit_eV": 7.54, "magnetic_order": "none"}, "notes_on_the_results": {"on_the_method": {"known_error": "In our tests on 19 halides to which it gave over 6 eV, HSE06 was 2 eV narrower than the measured gap on average."}}, "run_times": {"this_property": ["HSE06 single point with band energies (12 atoms, 32 k-points, bands at 5 k-points): 19 s on 16 vCPUs (Intel Xeon).", "HSE06 single point (12 atoms, 16 k-points): 8 s on 16 vCPUs (Intel Xeon).", "HSE06+SOC single point (12 atoms, 16 k-points): 48 s on 16 vCPUs (Intel Xeon).", "Together these used 20 vCPU-minutes."]}}